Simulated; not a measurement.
{"formula": "Rb6BaI8", "space_group": "Fm-3m", "property": "orbital make-up of the electronic states", "method": {"name": "r²SCAN+rVV10, with Löwdin's projections of the states", "program": "our DFT code", "known_error": "In our tests on 61 crystals, our DFT code and VASP agreed within 0.05 eV on a centre and 1 point on a share nine times in ten, but another choice of orbitals often changes a share by 10 to 60% of itself, and typically moves a centre by 0.1 eV, or by 0.3 for an early metal's d and 0.7 for a metal's p."}, "notes": ["Our DFT code projects the states on free atoms' orbitals, made orthogonal by Löwdin's method, and our own script averages over energy, so counts and shares are approximate.", "A shell's centre is the mean energy of the middle 80% of its filled states, over all its element's atoms, and its marks are the means around their 10% and 90% points. Its count includes its share of the bonds, so a formally empty shell has one too.", "Energies are from the valence-band top, and states are counted down to −17 eV. A shell may have gaps between its marks, so its centre is a mean and needn't be a level. Weight in a distant band can pull a mark far out, and the centre too.", "The shares of the highest filled and the lowest empty state are means over any states that are degenerate with them. Those within 0.3 eV can differ, since a flatter band nearby can outweigh that state.", "The empty d shell of Ba is projected on for the shares, and not for the counts.", "The d shell of Ba is wide enough to take in part of the neighbours' states, so its weight in the filled states can be too high.", "These states are calculated without spin–orbit coupling, which would split Ba 5p, I 5p and Rb 4p.", "The remaining notes are on the crystal's structure and ground state.", "The gap of a halide in r²SCAN+rVV10 is typically 25 to 35% too narrow, by our tests.", "With spin–orbit coupling a gap in r²SCAN+rVV10 is usually too narrow, so it needn't be nearer the real one than the gap without."], "caution": "Some of these results are doubtful; see the notes after them.", "values": {"filled_shells": {"Rb 4p": {"electrons_per_atom": 6.0, "centre_eV": -9.36, "lower_mark_eV": -9.5, "upper_mark_eV": -9.2}, "Ba 5p": {"electrons_per_atom": 6.0, "centre_eV": -11.63, "lower_mark_eV": -11.8, "upper_mark_eV": -10.5}, "I 5p": {"electrons_per_atom": 5.8, "centre_eV": -0.47, "lower_mark_eV": -0.9, "upper_mark_eV": -0.2}}, "shares_within_0.3_eV_of_the_valence_band_top_percent": {"I 5p": 98, "the rest": 2}, "shares_within_0.3_eV_of_the_conduction_band_bottom_percent": {"Ba 5d": 2, "I 5p": 2, "the rest": 95}, "shares_of_the_highest_filled_state_percent": {"I 5p": 99, "the rest": 1}, "shares_of_the_lowest_empty_state_percent": {"the rest": 100}}, "structure": {"cell": {"a": 14.595}, "sites": [["Rb", "24d", 0, 0.25, 0.25], ["Ba", "4a", 0, 0, 0], ["I", "8c", 0.25, 0.25, 0.25], ["I", "24e", 0.2358, 0, 0]], "relaxed_in": "r²SCAN+rVV10", "starting_structure": "a calculated one from the Alexandria database"}, "ground_state": {"method": "r²SCAN+rVV10", "program": "our DFT code", "energy_above_hull_meV_per_atom": 27, "magnetic_order": "none"}, "notes_on_the_results": {"notes": ["The highest energy at which Rb 4p holds most of the states is −9.09 eV, and the next band begins 7.90 eV above that. The highest energy at which Ba 5p holds most of the states is −11.74 eV, and the next band begins 0.90 eV above that.", "The rest of the states lies in shells that aren't named, such as most elements' outer s, or in no orbital, as between the atoms. At the conduction-band bottom it is so large that the named shells are a poor description. Most metals' empty p shells aren't projected on, so their neighbours' counts and shares take in part of that weight."]}, "run_times": {"this_property": ["Our DFT code, r²SCAN+rVV10 single point with density of states, 2 runs (15 atoms, 3×3×3 k-mesh, 7×7×7 k-mesh for the density of states): 42 to 64 s each on 16 vCPUs (Intel Xeon).", "Of these, the runs added for the analysis of the shells (methods run: r²SCAN+rVV10) used 17 vCPU-minutes.", "Of these, the runs added for the analysis of the band edges (methods run: r²SCAN+rVV10) used 11 vCPU-minutes.", "A calculation may also rest on runs that weren't added for it."]}}